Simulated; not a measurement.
{"formula": "Ac4ThP5", "space_group": "I4/m", "property": "orbital make-up of the electronic states", "method": {"name": "r²SCAN+rVV10, with Löwdin's projections of the states", "program": "our DFT code", "known_error": "In our tests on 61 crystals, our DFT code and VASP agreed within 0.05 eV on a centre and 1 point on a share nine times in ten, but another choice of orbitals often changes a share by 10 to 60% of itself, and typically moves a centre by 0.1 eV, or by 0.3 for an early metal's d and 0.7 for a metal's p."}, "notes": ["Our DFT code projects the states on free atoms' orbitals, made orthogonal by Löwdin's method, and our own script averages over energy, so counts and shares are approximate.", "A shell's centre is the mean energy of the middle 80% of its filled states, over all its element's atoms, and its marks are the means around their 10% and 90% points. Its count includes its share of the bonds, so a formally empty shell has one too.", "Energies are from the Fermi level, and states are counted down to −12 eV, or −17 for Ac 6d, Th 6d and P 3p. A shell may have gaps between its marks, so its centre is a mean and needn't be a level. Weight in a distant band can pull a mark far out, and the centre too.", "Densities of states are of both spins, and are converged to about 5%, except beside narrow peaks and in dips. Those at the Fermi level are averaged over about 0.1 eV, so beside a steep edge they take in its tail.", "The rest of the states lies in shells that aren't named, such as most elements' outer s, or in no orbital, as between the atoms. Most metals' empty p shells aren't projected on, so their neighbours' counts and shares take in part of that weight.", "The d shells of Ac and Th are wide enough to take in part of the neighbours' states, so their weight in the filled states and at the Fermi level can be too high.", "The f shell of Ac is empty in the free atom, so its count is mixed in from other states, and its weight in the filled states and at the Fermi level depends much on the projection.", "The f shell of Th is empty in the free atom, so its count is mixed in from other states, and its weight in the filled states and at the Fermi level depends much on the projection.", "These states are calculated without spin–orbit coupling, which would split Th 5f and Th 6d."], "values": {"filled_shells": {"Ac 6d": {"electrons_per_atom": 2.0, "centre_eV": null, "lower_mark_eV": null, "upper_mark_eV": -1.2}, "Ac 5f": {"electrons_per_atom": 0.4, "centre_eV": -3.32, "lower_mark_eV": -9.5, "upper_mark_eV": -1.4}, "Th 6d": {"electrons_per_atom": 2.4, "centre_eV": null, "lower_mark_eV": null, "upper_mark_eV": -1.5}, "Th 5f": {"electrons_per_atom": 0.5, "centre_eV": -1.98, "lower_mark_eV": -4.8, "upper_mark_eV": -1.0}, "P 3p": {"electrons_per_atom": 3.8, "centre_eV": -2.41, "lower_mark_eV": -4.1, "upper_mark_eV": -1.6}}, "states_at_the_fermi_level_per_eV_per_atom": 0.23, "mean_states_per_eV_per_atom_in_ranges_from_the_fermi_level": {"−1.5 to 0 eV": 0.17, "−0.3 to 0 eV": 0.19, "0 to 0.3 eV": 0.27, "0 to 1.5 eV": 0.49}, "shares_at_the_fermi_level_percent": {"Ac 6d": 59, "Th 6d": 14, "P 3p": 12, "Ac 5f": 7, "Th 5f": 5, "the rest": 3}, "states_at_the_fermi_level_per_eV_per_atom_of_its_element": {"Ac 6d": 0.33, "Ac 5f": 0.041, "Th 6d": 0.31, "Th 5f": 0.12, "P 3p": 0.053}}, "structure": {"cell": {"a": 9.781, "c": 6.188}, "sites": [["Ac", "8h", 0.1998, 0.402, 0], ["Th", "2a", 0, 0, 0], ["P", "2b", 0, 0, 0.5], ["P", "8h", 0.0954, 0.7136, 0]], "relaxed_in": "r²SCAN+rVV10", "starting_structure": "a calculated one from the Alexandria database"}, "ground_state": {"method": "r²SCAN+rVV10", "program": "our DFT code", "energy_above_hull_meV_per_atom": 9, "magnetic_order": "none"}, "notes_on_the_results": {"notes": ["Part of Ac 6d lies far down, among the s bands, which pull its lower mark down to −10.0 eV, and can pull its centre too, which comes out at −3.37 eV, so neither is given as a value.", "Part of Th 6d lies far down, among the s bands, which pull its lower mark down to −9.2 eV, and can pull its centre too, which comes out at −3.22 eV, so neither is given as a value.", "Within 1.5 eV of the Fermi level the density of states, per eV and atom and averaged over about 0.1 eV, is highest (0.94) at the lower end of that range. Unaveraged, it is under 0.002, as in a gap or a very light band, from about −1.19 to −0.79 eV."]}, "run_times": {"this_property": ["Our DFT code, r²SCAN+rVV10 single point with density of states (10 atoms, 7×7×7 k-mesh, 13×13×13 k-mesh for the density of states): 75 s on 16 vCPUs (Intel Xeon)."]}}